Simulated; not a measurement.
{"material": "amorphous SiO₂/largely crystalline HfO₂ with an oxide layer of 75% Ca and 25% In", "family": "dipole layers between amorphous silica and largely crystalline hafnia", "design": {"dopant": "In", "codopant": "Ca", "share": 75}, "added_cations_1e14_per_cm2": {"Ca": 5.44, "In": 1.81}, "method": "Learned potentials made this structure. NEP89 quenched the two films, and PET-MAD relaxed them, and then, with every mass set to 25 u, melted the middle of the stack at 5000 K, held it at 3200 K for 4.5 ps, cooled it to 1400 K in 9 ps and then to 100 K, and relaxed it. r²SCAN at 500 eV (PAW, Γ point, dipole correction) then relaxed it for up to 12 steps, towards 0.12 eV/Å. Atoms tagged 0 stayed where the potentials put them, and those tagged 2 moved as one body. The undoped stacks' and crystalline oxides' values were calculated beforehand in the DFT code, with the same PAW files. A threshold shift is the vacuum step of a blank, which is the same stack with a layer of HfO₂, less this stack's.", "check_against_measurements": "This method missed its check: for six elements, differences between mean shifts were 0.32 V off, where 0.25 was allowed and predicting no change gives 0.44. That supports a large change's direction, and not its size. The other quantities are unchecked. No measured shift was compared for Ca. No measured shift was compared for In.", "limits": "There is no silicon channel, gate metal or fixed charge, and the layer was put at the interface by hand. The potentials have no explicit long-range electrostatics. PET-MAD's energies favour large dipoles more than r²SCAN's do, so it probably exaggerates differences between layers. The slab's free faces can set its gap. The melt's height is fixed by an assumed volume for each oxide, which the added thickness mostly repeats.", "note": "This is one small glass. Its step scatters from glass to glass by 0.6 to 1.2 V, depending on the layer, so only the mean of many is a prediction. A state's shares are as the DFT code divides it among the atoms, and another division would give other shares.", "zero_of_the_shifts": "The blank only adds HfO₂ to HfO₂, which should shift nothing, yet its vacuum step lies 0.26 ± 0.05 V from that of the stack with no layer, for an unknown cause. So the zero of these shifts is unsure by about that much, and those from the blank were mostly more negative than the measured ones.", "threshold_shift_of_all_cells_V": {"mean": -0.703, "standard_error": 0.071, "cells": 127, "mean_from_the_stack_with_no_layer": -0.442}, "r2SCAN": {"vacuum_step_hafnia_less_silica_eV": -1.474, "slab_gap_eV": 4.03, "highest_filled_state_shares": {"Si": 0.03, "O": 0.95, "Hf": 0.0, "In": 0.0, "Ca": 0.02}, "lowest_empty_state_shares": {"Si": 0.02, "O": 0.49, "Hf": 0.42, "In": 0.06, "Ca": 0.02}, "threshold_shift_V": -0.439, "largest_force_left_eV_per_angstrom": 0.069, "dopants": {"Ca": {"effective_coordination_number": 5.32, "oxygen_bond_angstrom": 2.376, "share_of_its_oxygens_on_Si": 0.67, "share_of_its_oxygens_on_Hf": 0.5}, "In": {"effective_coordination_number": 4.83, "oxygen_bond_angstrom": 2.111, "share_of_its_oxygens_on_Si": 0.36, "share_of_its_oxygens_on_Hf": 0.73}}, "Si_O_Si_bridges": 37, "oxygens_on_one_Si": 22, "O_O_bonds": 0}, "structure_from_the_learned_potentials": {"cell_angstrom": [10.5, 10.5, 29.0], "elements": "Si Si O O O O Si Si O Si Si Si O O Si O O O O O Si Si Si O Si Si O O Si Si O Si O O O O O Si Si O O O O O O O O O O O Si O Si O O O Si O O O Si O O O O O O O O Si Si O O O O O O O O Hf Hf O Hf Hf O O Hf O O Hf Hf O O O Hf O O O O O O O Hf O O Hf Hf Hf Hf O O Hf Hf O O O Hf Hf O O O O O O Hf O O Hf Hf O O O O Hf O O Hf O O O Hf O Hf O In O O O Ca O Ca O O Ca Ca Ca O Ca O In O", "tags": "01010001011101111101010101100000111011110001101110110101101000011001101012222211222222211221121212121111111222211221222111212212121221111122111111111111111111111", "positions_angstrom": [[0.085, 1.847, 6.446], [1.205, 8.381, 9.541], [5.733, 1.923, 9.108], [0.307, 7.362, 10.359], [9.48, 2.924, 5.815], [9.494, 8.159, 6.386], [8.336, 3.964, 6.442], [0.858, 10.142, 12.011], [6.788, 7.422, 6.156], [2.703, 4.16, 11.026], [6.999, 1.128, 9.792], [2.938, 2.901, 13.808], [6.843, 3.628, 5.867], [5.19, 9.542, 11.969], [5.939, 8.936, 10.693], [8.928, 2.906, 13.009], [8.605, 4.584, 17.688], [8.341, 1.378, 8.957], [8.656, 5.58, 6.337], [10.475, 8.937, 12.577], [0.212, 9.227, 6.737], [0.017, 5.929, 11.05], [4.4, 2.756, 8.713], [7.741, 3.444, 15.478], [8.275, 7.118, 6.818], [7.707, 6.674, 9.957], [4.728, 8.101, 9.853], [4.267, 8.167, 5.374], [3.259, 9.254, 6.125], [3.869, 7.798, 8.493], [1.657, 8.867, 6.013], [5.261, 3.991, 6.128], [8.35, 9.768, 16.459], [10.391, 6.001, 12.653], [1.68, 9.492, 10.664], [4.216, 2.88, 5.503], [3.154, 4.41, 14.447], [4.088, 2.504, 18.819], [7.345, 4.529, 16.553], [3.379, 3.255, 9.854], [1.594, 2.156, 5.897], [10.28, 0.24, 6.25], [2.362, 7.375, 8.921], [6.391, 5.708, 10.28], [3.44, 1.204, 18.104], [8.092, 7.309, 8.438], [9.633, 3.074, 10.444], [6.219, 4.648, 12.781], [3.899, 5.235, 11.304], [3.715, 9.208, 7.695], [7.266, 0.489, 16.592], [7.279, 7.986, 10.824], [5.203, 6.975, 6.054], [6.107, 0.008, 17.739], [8.313, 3.641, 8.022], [10.339, 0.9, 11.719], [9.167, 2.072, 11.69], [0.012, 2.103, 8.047], [6.596, 0.829, 15.208], [4.516, 6.73, 7.493], [3.172, 1.799, 6.174], [5.078, 5.465, 5.428], [3.427, 1.845, 7.785], [2.383, 3.204, 12.282], [8.967, 5.75, 10.479], [3.462, 0.288, 5.617], [4.916, 3.97, 7.74], [4.326, 2.089, 13.772], [7.57, 1.532, 11.324], [9.313, 2.744, 8.916], [5.486, 5.608, 11.68], [0.502, 9.185, 8.355], [7.024, 5.853, 15.688], [4.345, 4.319, 21.813], [1.868, 2.564, 23.57], [4.677, 6.069, 23.624], [9.927, 2.561, 23.625], [1.869, 6.066, 23.571], [0.685, 2.575, 19.208], [10.156, 6.062, 17.748], [3.234, 9.566, 22.098], [7.117, 9.567, 23.569], [5.822, 7.815, 23.199], [0.571, 4.311, 23.2], [4.345, 0.817, 21.814], [1.817, 7.816, 21.612], [0.57, 7.812, 23.199], [2.099, 7.064, 14.207], [8.077, 1.48, 17.632], [0.573, 0.812, 23.2], [8.485, 9.564, 22.097], [6.145, 4.489, 17.676], [3.43, 10.014, 15.797], [9.597, 0.813, 21.812], [4.501, 6.06, 18.333], [7.068, 7.812, 21.612], [3.53, 7.948, 18.24], [1.868, 9.564, 23.57], [0.931, 7.687, 17.61], [7.119, 6.067, 23.572], [0.734, 0.615, 17.282], [0.6, 5.987, 19.529], [7.197, 4.385, 19.492], [5.924, 5.973, 19.796], [6.022, 7.664, 17.914], [1.892, 7.919, 19.465], [1.763, 4.288, 19.4], [3.234, 6.068, 22.098], [5.82, 0.815, 23.2], [4.676, 9.565, 23.624], [7.115, 2.564, 23.569], [4.616, 9.193, 17.08], [0.032, 7.631, 14.045], [9.928, 6.062, 23.622], [1.817, 4.315, 21.614], [8.765, 7.639, 17.837], [8.484, 2.562, 22.098], [8.485, 6.063, 22.097], [4.674, 2.568, 23.626], [7.881, 9.589, 19.851], [3.035, 2.521, 20.086], [0.49, 9.552, 19.297], [9.595, 4.311, 21.814], [5.631, 2.402, 19.321], [3.235, 2.567, 22.097], [7.067, 0.814, 21.613], [8.188, 2.61, 19.983], [5.82, 4.316, 23.201], [10.224, 9.327, 17.357], [7.065, 4.316, 21.614], [8.415, 5.981, 19.935], [1.817, 0.817, 21.613], [9.596, 7.814, 21.81], [7.313, 7.637, 19.432], [8.589, 7.452, 14.263], [3.095, 6.061, 19.879], [7.135, 0.977, 19.439], [1.149, 4.596, 17.395], [4.346, 7.817, 21.811], [9.927, 9.562, 23.624], [1.719, 0.77, 19.294], [5.538, 8.491, 15.449], [2.059, 5.616, 15.568], [2.916, 9.652, 20.019], [1.669, 0.286, 15.143], [1.298, 4.954, 10.636], [1.736, 2.284, 14.754], [6.494, 10.113, 9.73], [3.324, 8.11, 12.121], [3.667, 4.019, 18.332], [8.479, 5.095, 13.68], [10.49, 6.061, 15.667], [0.336, 9.184, 15.432], [10.11, 2.647, 17.163], [6.653, 2.518, 13.626], [5.036, 6.084, 14.542], [5.179, 6.961, 12.51], [4.845, 10.398, 14.01], [3.752, 6.106, 16.45], [7.48, 7.891, 15.903], [2.1, 10.349, 13.048]]}, "structure_after_r2SCAN": {"cell_angstrom": [10.5, 10.5, 29.0], "elements": "Si Si O O O O Si Si O Si Si Si O O Si O O O O O Si Si Si O Si Si O O Si Si O Si O O O O O Si Si O O O O O O O O O O O Si O Si O O O Si O O O Si O O O O O O O O Si Si O O O O O O O O Hf Hf O Hf Hf O O Hf O O Hf Hf O O O Hf O O O O O O O Hf O O Hf Hf Hf Hf O O Hf Hf O O O Hf Hf O O O O O O Hf O O Hf Hf O O O O Hf O O Hf O O O Hf O Hf O In O O O Ca O Ca O O Ca Ca Ca O Ca O In O", "tags": "01010001011101111101010101100000111011110001101110110101101000011001101012222211222222211221121212121111111222211221222111212212121221111122111111111111111111111", "positions_angstrom": [[0.085, 1.847, 6.446], [1.212, 8.379, 9.519], [5.733, 1.923, 9.108], [0.271, 7.363, 10.287], [9.48, 2.924, 5.815], [9.494, 8.159, 6.386], [8.336, 3.964, 6.442], [0.898, 10.187, 11.915], [6.788, 7.422, 6.156], [2.68, 4.188, 10.964], [7.0, 1.121, 9.766], [2.939, 2.975, 13.746], [6.843, 3.628, 5.867], [5.191, 9.574, 11.904], [5.953, 8.933, 10.658], [8.955, 2.895, 12.967], [8.714, 4.64, 17.475], [8.351, 1.375, 8.948], [8.656, 5.58, 6.337], [10.544, 8.96, 12.463], [0.212, 9.227, 6.737], [0.023, 5.925, 10.971], [4.4, 2.756, 8.713], [7.773, 3.521, 15.275], [8.275, 7.118, 6.818], [7.697, 6.678, 9.932], [4.744, 8.098, 9.831], [4.267, 8.167, 5.374], [3.259, 9.254, 6.125], [3.869, 7.798, 8.493], [1.657, 8.867, 6.013], [5.261, 3.991, 6.128], [8.44, 9.844, 16.272], [10.471, 5.998, 12.575], [1.73, 9.498, 10.604], [4.216, 2.88, 5.503], [3.214, 4.482, 14.352], [4.228, 2.578, 18.587], [7.443, 4.606, 16.364], [3.39, 3.228, 9.866], [1.594, 2.156, 5.897], [10.28, 0.24, 6.25], [2.362, 7.375, 8.921], [6.365, 5.727, 10.182], [3.58, 1.275, 17.876], [8.092, 7.309, 8.438], [9.626, 3.104, 10.43], [6.213, 4.686, 12.664], [3.866, 5.278, 11.218], [3.715, 9.208, 7.695], [7.377, 0.578, 16.407], [7.288, 7.98, 10.82], [5.203, 6.975, 6.054], [6.229, 0.106, 17.565], [8.313, 3.641, 8.022], [10.344, 0.908, 11.621], [9.174, 2.068, 11.646], [0.012, 2.103, 8.047], [6.671, 0.899, 15.038], [4.516, 6.73, 7.493], [3.172, 1.799, 6.174], [5.078, 5.465, 5.428], [3.427, 1.845, 7.785], [2.328, 3.284, 12.248], [8.938, 5.747, 10.492], [3.462, 0.288, 5.617], [4.916, 3.97, 7.74], [4.309, 2.141, 13.682], [7.568, 1.542, 11.297], [9.313, 2.744, 8.916], [5.456, 5.633, 11.571], [0.502, 9.185, 8.355], [7.126, 5.942, 15.522], [4.494, 4.397, 21.592], [2.018, 2.641, 23.349], [4.827, 6.146, 23.403], [10.076, 2.639, 23.404], [2.018, 6.144, 23.35], [0.834, 2.651, 18.99], [10.248, 6.133, 17.615], [3.384, 9.643, 21.876], [7.266, 9.645, 23.348], [5.972, 7.892, 22.978], [0.72, 4.389, 22.979], [4.494, 0.894, 21.592], [1.966, 7.894, 21.391], [0.719, 7.89, 22.978], [2.174, 7.142, 14.047], [8.218, 1.575, 17.412], [0.722, 0.89, 22.979], [8.635, 9.642, 21.876], [6.254, 4.567, 17.49], [3.48, 10.043, 15.654], [9.746, 0.891, 21.591], [4.643, 6.142, 18.145], [7.217, 7.89, 21.391], [3.648, 8.015, 18.053], [2.018, 9.642, 23.349], [1.024, 7.751, 17.441], [7.268, 6.145, 23.351], [0.844, 0.671, 17.104], [0.749, 6.054, 19.359], [7.338, 4.452, 19.279], [6.079, 6.051, 19.601], [6.13, 7.764, 17.734], [2.022, 7.99, 19.257], [1.912, 4.358, 19.194], [3.383, 6.146, 21.877], [5.969, 0.892, 22.979], [4.826, 9.643, 23.403], [7.264, 2.642, 23.348], [4.715, 9.291, 16.923], [0.076, 7.662, 13.926], [10.077, 6.14, 23.401], [1.966, 4.393, 21.393], [8.87, 7.712, 17.631], [8.633, 2.64, 21.877], [8.634, 6.141, 21.876], [4.824, 2.646, 23.404], [8.037, 9.67, 19.629], [3.185, 2.584, 19.863], [0.627, 9.628, 19.116], [9.744, 4.388, 21.592], [5.766, 2.483, 19.111], [3.384, 2.645, 21.876], [7.216, 0.892, 21.392], [8.335, 2.69, 19.77], [5.969, 4.394, 22.98], [10.304, 9.387, 17.201], [7.214, 4.394, 21.393], [8.573, 6.056, 19.7], [1.967, 0.895, 21.391], [9.745, 7.892, 21.589], [7.446, 7.715, 19.222], [8.629, 7.495, 14.045], [3.246, 6.126, 19.681], [7.282, 1.062, 19.226], [1.256, 4.684, 17.22], [4.495, 7.895, 21.59], [10.076, 9.64, 23.403], [1.858, 0.84, 19.082], [5.61, 8.585, 15.285], [2.143, 5.724, 15.439], [3.072, 9.738, 19.795], [1.73, 0.346, 15.018], [1.283, 4.952, 10.509], [1.753, 2.378, 14.724], [6.528, 10.097, 9.688], [3.322, 8.152, 12.08], [3.793, 4.09, 18.113], [8.505, 5.133, 13.491], [10.558, 6.14, 15.531], [0.394, 9.223, 15.288], [10.31, 2.729, 16.894], [6.654, 2.578, 13.484], [5.122, 6.126, 14.411], [5.184, 6.994, 12.392], [4.89, 10.465, 13.895], [3.855, 6.196, 16.287], [7.558, 7.988, 15.69], [2.13, 10.443, 12.943]]}, "run_times": ["melt and quench of 2 cells with the learned potential PET-MAD, 64 runs (161 atoms): 2,178 to 7,550 s each on 4 vCPUs (AMD EPYC, Intel Xeon).", "r²SCAN relaxation, 127 runs (161 atoms): 115 to 838 s each on 16 vCPUs (AMD EPYC, Intel Xeon).", "HSE06 single point, 4 runs (161 atoms): 594 to 730 s each on 16 vCPUs (AMD EPYC)."]}